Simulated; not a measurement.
{"formula": "BaZnSb2", "space_group": "Pnma", "property": "optical response and colour of a metal", "method": {"name": "r²SCAN+rVV10", "program": "dft", "known_error": "In our tests on 21 metals, its reflectance near 633 nm missed the measured one by 4 percentage points in the median, but by 19 to 28 in copper, TiN and AuAl₂, and in an earlier test by 38 in VN."}, "notes": ["The spectrum is that of independent particles, without local fields or spin–orbit coupling. The free electrons' damping isn't calculated, but taken as 0.1 eV. The transitions between bands are smeared by 0.1 eV, and their lifetimes, which would smooth peaks and dips, are left out.", "A reflectance is a flat surface's at normal incidence, and the colour is that of its mirror reflection in daylight. They and ε are means over polarisations. The film is free-standing and has that mean ε, and the sunlight is AM1.5G. The sphere is far smaller than the wavelength, and a value for a range is a mean over photon energy. The dip is the lowest clear local minimum from 390 to 750 nm, and its place is only rough."], "caution": "Some of these results are doubtful; see the notes after them.", "values": {"unscreened_plasma_energy_of_free_electrons_eV": null, "polarisation_of_plasmon_and_onset": "none, as they are those of the mean ε", "lowest_plasmon_eV": null, "interband_onset_eV": null, "reflectance_percent": {"450 nm": 46, "550 nm": 38, "633 nm": 42, "650 nm": 43}, "permittivity_at_633_nm": {"ε1": 7.7, "ε2": 12}, "dip_in_reflectance": {"wavelength_nm": 560, "reflectance_percent": 38}, "interband_ε2": {"0.5 eV": 22, "0.75 eV": 20, "1 eV": 13, "1.25 eV": 10, "1.5 eV": 12, "2 eV": 11, "3 eV": 19, "5 eV": 8.9}, "colour_CIELAB": {"L*": 69, "a*": 5, "b*": -7, "C*": 9}, "sunlight_absorbed_by_an_opaque_piece_percent": 57, "daylight_through_a_10_nm_film_percent": 37, "width_of_hyperbolic_range_eV": 0.0, "absorption_of_a_small_sphere_in_water_um2_per_um3": {"400 to 700 nm": 8.8, "700 to 1350 nm": 3.2}, "mean_interband_ε2_from_800_to_2500_nm": 15}, "structure": {"cell": {"a": 23.823, "b": 4.45, "c": 4.532}, "sites": [["Ba", "4c", 0.1178, 0.25, 0.2214], ["Zn", "4c", 0.2502, 0.25, 0.7201], ["Sb", "4c", 0.0017, 0.25, 0.71], ["Sb", "4c", 0.3167, 0.25, 0.2199]], "relaxed_in": "r²SCAN+rVV10", "starting_structure": "a guess, made by putting other elements into another crystal's structure, and relaxing or resizing it with learned potentials"}, "ground_state": {"method": "r²SCAN+rVV10", "program": "dft", "energy_above_hull_meV_per_atom": 0, "magnetic_order": "none"}, "notes_on_the_results": {"notes": ["In this method it is a semimetal, whose few free carriers depend on how the Fermi level is smeared. Their plasma energy comes out about 1.0 eV (0.7 along a, 1.2 along b and 1.0 along c), which is too rough to count as a value, and the plasmon gets none either.", "Up to 8 eV, the mean ε₂ of the transitions between bands has local peaks of 16 at 1.7 eV and 21 at 2.9 eV. It is already over 1 at 0.3 eV, the lowest energy that is looked at, so no onset is given.", "At 633 nm, by axis, ε is 15 + 4.8i along a, 4.1 + 12i along b and 4.4 + 17i along c. Depending on the polarisation, it reflects 36% along a, 41% along b and 48% along c, a contrast of 12 points.", "The absorption of a small sphere of it in water has no strong, clear peak between 0.5 and 5 eV, but rises to 58 μm² per μm³ by 5 eV. The sphere's plasmon needs ε₁ near −3.5 and a small ε₂.", "From 2.95 eV to 4.50 eV, ε₁ is negative for one polarisation and positive for another. But to count as hyperbolic it has to be larger in size than ε₂ in both, and no such range is 0.05 eV wide. Within that stretch it comes nearest at 3.91 eV, where ε is 3.2 + 16i along a, −2.5 + 16i along b and −2.8 + 14i along c."]}, "run_times": {"this_property": ["r²SCAN+rVV10 single point with independent-particle optics (16 atoms, 128 k-points, 64-point k-mesh for the optics, 255 bands, k·p interpolation between the k-points): 76 s on 16 vCPUs (AMD EPYC)."]}}